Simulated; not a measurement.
{"series": "Guests in place of Al at the Σ5 (310)[001] symmetric tilt boundary of NiAl (CsCl type)", "what_changes": "the guest", "about": "These values are gathered from the members' own records, and the series may have further members that aren't given here. A pair of members is compared in the methods that have both. The methods disagree on it if two put it in opposite orders, each by more than any stated margin, and it's otherwise too close to tell if one is within that margin. Signs are counted likewise. A percentage is null where the mean size is within the margin. Agreement between methods doesn't show that they're right.", "quantities": [{"quantity": "segregation energy, in eV: the guest's lowest form at the boundary less its lowest in the bulk, so negative where it's bound", "methods_and_checks": [{"for": ["Mg in place of Al", "Si in place of Al", "P in place of Al", "S in place of Al", "Cl in place of Al", "Ti in place of Al", "Ni in place of Al", "Cu in place of Al", "Zn in place of Al", "Zr in place of Al", "Mo in place of Al", "Ru in place of Al", "Ag in place of Al", "Sn in place of Al", "Ta in place of Al", "W in place of Al"], "about": "r²SCAN relaxations, from a learned potential's search, with the other methods as single points on those structures, scaled to their own lattices. They're at 0 K, with one guest in a small periodic cell. A guest is kept to its named sort of site, in the bulk too, though it may prefer another. In our tests on 6 cases in conducting compounds, twice the area moved the lowest segregation energy by 0.03 eV on average (3% of the mean size, and at most 0.05 eV), and the change in the work of separation by 0.02 eV on average (2% of the mean size, and at most 0.03 eV). Harder searches on other potentials found a form over 0.05 eV lower, in the bulk or at the boundary, in 1 of 20 random cases, and on the faces in 1 of 20. The wider cells were of NiAl, RuAl and TiN, the searches were in those, ZrN and TaN, and neither had a silicide or an antisite. Too few measurements could be compared to pass or fail our segregation energies in conducting compounds. Against the only one, a loosely measured free energy in NiAl, r²SCAN bound the guest too strongly, by 438% of the measured size."}, {"for": ["Mn in place of Al", "Co in place of Al"], "about": "r²SCAN relaxations, from a learned potential's search, with the other methods as single points on those structures, scaled to their own lattices. They're at 0 K, with one guest in a small periodic cell. A guest is kept to its named sort of site, in the bulk too, though it may prefer another. In our tests on 6 cases in conducting compounds, twice the area moved the lowest segregation energy by 0.03 eV on average (3% of the mean size, and at most 0.05 eV), and the change in the work of separation by 0.02 eV on average (2% of the mean size, and at most 0.03 eV). Harder searches on other potentials found a form over 0.05 eV lower, in the bulk or at the boundary, in 1 of 20 random cases, and on the faces in 1 of 20. The wider cells were of NiAl, RuAl and TiN, the searches were in those, ZrN and TaN, and neither had a silicide or an antisite. Too few measurements could be compared to pass or fail our segregation energies in conducting compounds. Against the only one, a loosely measured free energy in NiAl, r²SCAN bound the guest too strongly, by 438% of the measured size."}], "members": [{"member": "Mg in place of Al", "r²SCAN": -0.38, "PBEsol": -0.36, "RPBE": -0.37}, {"member": "Si in place of Al", "r²SCAN": -0.26, "PBEsol": -0.23, "RPBE": -0.25}, {"member": "P in place of Al", "r²SCAN": -0.84, "PBEsol": -0.72, "RPBE": -0.77}, {"member": "S in place of Al", "r²SCAN": -1.66, "PBEsol": -1.47, "RPBE": -1.41}, {"member": "Cl in place of Al", "r²SCAN": -2.09, "PBEsol": -1.84, "RPBE": -1.83}, {"member": "Ti in place of Al", "r²SCAN": -0.29, "PBEsol": -0.25, "RPBE": -0.23}, {"member": "Mn in place of Al", "r²SCAN": -0.14}, {"member": "Co in place of Al", "r²SCAN": -0.36, "PBEsol": -0.42, "RPBE": -0.42}, {"member": "Ni in place of Al", "r²SCAN": -0.61, "PBEsol": -0.6, "RPBE": -0.56}, {"member": "Cu in place of Al", "r²SCAN": -0.52, "PBEsol": -0.51, "RPBE": -0.46}, {"member": "Zn in place of Al", "r²SCAN": -0.33, "PBEsol": -0.31, "RPBE": -0.29}, {"member": "Zr in place of Al", "r²SCAN": -0.99, "PBEsol": -0.89, "RPBE": -0.82}, {"member": "Mo in place of Al", "r²SCAN": -0.45, "PBEsol": -0.39, "RPBE": -0.36}, {"member": "Ru in place of Al", "r²SCAN": -0.65, "PBEsol": -0.59, "RPBE": -0.57}, {"member": "Ag in place of Al", "r²SCAN": -0.7, "PBEsol": -0.66, "RPBE": -0.61}, {"member": "Sn in place of Al", "r²SCAN": -0.89, "PBEsol": -0.81, "RPBE": -0.8}, {"member": "Ta in place of Al", "r²SCAN": -0.52, "PBEsol": -0.46, "RPBE": -0.4}, {"member": "W in place of Al", "r²SCAN": -0.41, "PBEsol": -0.36, "RPBE": -0.3}]}, {"quantity": "change in the ideal work of separation, in eV for each guest, when the boundary is parted into two free faces, with the guest in its lowest form on or just under either face", "methods_and_checks": [{"for": ["Mg in place of Al", "Si in place of Al", "P in place of Al", "S in place of Al", "Cl in place of Al", "Ti in place of Al", "Ni in place of Al", "Cu in place of Al", "Zn in place of Al", "Zr in place of Al", "Mo in place of Al", "Ru in place of Al", "Ag in place of Al", "Sn in place of Al", "Ta in place of Al", "W in place of Al"], "about": "r²SCAN relaxations, from a learned potential's search, with the other methods as single points on those structures, scaled to their own lattices. They're at 0 K, with one guest in a small periodic cell. A guest is kept to its named sort of site, in the bulk too, though it may prefer another. In our tests on 6 cases in conducting compounds, twice the area moved the lowest segregation energy by 0.03 eV on average (3% of the mean size, and at most 0.05 eV), and the change in the work of separation by 0.02 eV on average (2% of the mean size, and at most 0.03 eV). Harder searches on other potentials found a form over 0.05 eV lower, in the bulk or at the boundary, in 1 of 20 random cases, and on the faces in 1 of 20. The wider cells were of NiAl, RuAl and TiN, the searches were in those, ZrN and TaN, and neither had a silicide or an antisite. Too few measurements could be compared to pass or fail our changes to cohesion in conducting compounds. r²SCAN had the right sign for 0 of 2 guests that mechanical tests find to strengthen NiAl's boundaries, or for 2 of 2 with the guest left where the cut finds it. No other compound was checked."}, {"for": ["Mn in place of Al", "Co in place of Al"], "about": "r²SCAN relaxations, from a learned potential's search, with the other methods as single points on those structures, scaled to their own lattices. They're at 0 K, with one guest in a small periodic cell. A guest is kept to its named sort of site, in the bulk too, though it may prefer another. In our tests on 6 cases in conducting compounds, twice the area moved the lowest segregation energy by 0.03 eV on average (3% of the mean size, and at most 0.05 eV), and the change in the work of separation by 0.02 eV on average (2% of the mean size, and at most 0.03 eV). Harder searches on other potentials found a form over 0.05 eV lower, in the bulk or at the boundary, in 1 of 20 random cases, and on the faces in 1 of 20. The wider cells were of NiAl, RuAl and TiN, the searches were in those, ZrN and TaN, and neither had a silicide or an antisite. Too few measurements could be compared to pass or fail our changes to cohesion in conducting compounds. r²SCAN had the right sign for 0 of 2 guests that mechanical tests find to strengthen NiAl's boundaries, or for 2 of 2 with the guest left where the cut finds it. No other compound was checked."}], "members": [{"member": "Mg in place of Al", "note": "In r²SCAN, on the faces, the cell without the guest is magnetic, which may be an artefact.", "r²SCAN": -0.64, "PBEsol": -0.65, "RPBE": -0.54}, {"member": "Si in place of Al", "note": "In r²SCAN, on the faces, the cell without the guest is magnetic, which may be an artefact.", "r²SCAN": -0.27, "PBEsol": -0.26, "RPBE": -0.27}, {"member": "P in place of Al", "note": "In r²SCAN, on the faces, the cell without the guest is magnetic, which may be an artefact.", "r²SCAN": -1.35, "PBEsol": -1.11, "RPBE": -1.3}, {"member": "S in place of Al", "note": "In r²SCAN, on the faces, the cell without the guest is magnetic, which may be an artefact.", "r²SCAN": -2.6, "PBEsol": -2.27, "RPBE": -2.4}, {"member": "Cl in place of Al", "note": "A form on the faces that relaxed about 0.2 eV lower isn't counted, since in it the guest and another defect lie apart. In r²SCAN, on the faces, the cell without the guest is magnetic, which may be an artefact.", "r²SCAN": -3.17, "PBEsol": -2.73, "RPBE": -3.15}, {"member": "Ti in place of Al", "note": "In r²SCAN, on the faces, the cell without the guest is magnetic, which may be an artefact.", "r²SCAN": 0.1, "PBEsol": 0.08, "RPBE": 0.08}, {"member": "Mn in place of Al", "note": "In r²SCAN, on the faces, the cell without the guest is magnetic, which may be an artefact.", "r²SCAN": -0.16, "PBEsol": 0.0}, {"member": "Co in place of Al", "note": "In r²SCAN, on the faces, the cell without the guest is magnetic, which may be an artefact.", "r²SCAN": 0.28, "PBEsol": 0.62, "RPBE": 0.31}, {"member": "Ni in place of Al", "note": "In r²SCAN, on the faces, the cell without the guest is magnetic, which may be an artefact.", "r²SCAN": 0.52, "PBEsol": 0.51, "RPBE": 0.47}, {"member": "Cu in place of Al", "note": "In r²SCAN, on the faces, the cell without the guest is magnetic, which may be an artefact.", "r²SCAN": 0.23, "PBEsol": 0.26}, {"member": "Zn in place of Al", "note": "In r²SCAN, on the faces, the cell without the guest is magnetic, which may be an artefact.", "r²SCAN": -0.16, "PBEsol": -0.13, "RPBE": -0.28}, {"member": "Zr in place of Al", "note": "In r²SCAN, on the faces, the cell without the guest is magnetic, which may be an artefact.", "r²SCAN": -0.03, "PBEsol": 0.04, "RPBE": 0.06}, {"member": "Mo in place of Al", "note": "In r²SCAN, on the faces, the cell without the guest is magnetic, which may be an artefact.", "r²SCAN": 0.16, "PBEsol": 0.16, "RPBE": 0.15}, {"member": "Ru in place of Al", "note": "In r²SCAN, on the faces, the cell without the guest is magnetic, which may be an artefact.", "r²SCAN": 0.29, "PBEsol": 0.26, "RPBE": 0.25}, {"member": "Ag in place of Al", "note": "In r²SCAN, on the faces, the cell without the guest is magnetic, which may be an artefact.", "r²SCAN": -0.47, "PBEsol": -0.33, "RPBE": -0.61}, {"member": "Sn in place of Al", "note": "In r²SCAN, on the faces, the cell without the guest is magnetic, which may be an artefact.", "r²SCAN": -0.93, "PBEsol": -0.86, "RPBE": -0.99}, {"member": "Ta in place of Al", "note": "In r²SCAN, on the faces, the cell without the guest is magnetic, which may be an artefact.", "r²SCAN": 0.22, "PBEsol": 0.19, "RPBE": 0.14}, {"member": "W in place of Al", "note": "In r²SCAN, on the faces, the cell without the guest is magnetic, which may be an artefact.", "r²SCAN": -0.01, "PBEsol": -0.04}]}]}